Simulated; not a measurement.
{"formula": "BiZrS2", "space_group": "C2/c", "property": "band gap", "method": {"name": "HSE06, without phonons or spin–orbit coupling, but for the values that name the coupling", "program": "dft", "known_error": "In our tests HSE06 closed several narrow gaps, of up to 0.3 eV, and an optical one of 0.75 eV. A zero can also be false where the real crystal has a lower symmetry."}, "notes": ["The calculation keeps the crystal's symmetry, so it could miss a gap that needs orbitals or charges to order, or atoms to pair."], "structure": {"cell": {"a": 17.7, "b": 3.567, "c": 6.262, "beta": 96.44}, "sites": [["Bi", "4e", 0, 0.1624, 0.25], ["Zr", "4c", 0.25, 0.25, 0], ["S", "8f", 0.1628, 0.247, 0.3041]], "relaxed_in": "r²SCAN", "starting_structure": "a calculated one from the Alexandria database"}, "values": {"band_gap_eV": 0.0, "band_gap_with_spin_orbit_eV": 0.0}, "ground_state": {"method": "r²SCAN", "program": "dft", "energy_above_hull_meV_per_atom": 115, "band_gap_eV": 0.0, "band_gap_with_spin_orbit_eV": 0.0, "magnetic_order": "none"}, "notes_on_the_results": {"notes": ["When HSE06 is made self-consistent with spin–orbit coupling, there is still no gap."]}, "run_times": {"this_property": ["HSE06 single point with band energies (8 atoms, 100 k-points, bands at 13 k-points): 15 s on 16 vCPUs (AMD EPYC).", "r²SCAN+SOC single point with band energies (8 atoms, 144 k-points, with a search for the band edges over many further k-points): 17 s on 16 vCPUs (Intel Xeon).", "HSE06+SOC single point with band energies (8 atoms, 100 k-points, bands at 4 k-points): 4.9 min on 16 vCPUs (Intel Xeon).", "Together these used 87 vCPU-minutes."]}}